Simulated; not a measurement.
{"material": "an amorphous solid of 71.0% In₂O₃, 29.0% ZnO by moles", "nominal_atomic_percent": {"In": 34.38, "O": 58.59, "Zn": 7.03}, "how_its_cells_were_made": "The learned potential PET-MAD-S 1.6 cooled 6 melts of about 99 atoms (starting temperature 3000 to 3600 K) at 65 to 240 K/ps, with its pressure corrected to DFT's, to 45% of their starting temperature, and then to 300 K in a few ps. VASP, in r²SCAN+rVV10 without spin, then relaxed each glass's atoms and volume at 0 K. Springs kept the hot anions from pairing. So fast a quench leaves more disorder than a real glass has, and the composition may really crystallise or unmix.", "remarks": ["Some of these results are doubtful; see the notes after them."], "cell": "Number 3 of 5. One cell's values scatter about the glass's.", "atoms_in_the_cell": {"In": 34, "O": 58, "Zn": 7}, "structure": {"method": "A learned potential's quench, last relaxed in r²SCAN+rVV10 by our DFT code.", "cubic_cell_side_angstrom": 10.835, "positions_angstrom": {"In": [[5.28, 10.53, 9.26], [7.43, 9.25, 4.14], [6.4, 4.44, 6.56], [10.79, 10.5, 2.53], [5.29, 0.22, 6.0], [0.22, 7.17, 3.85], [7.47, 5.18, 0.21], [3.05, 5.7, 2.08], [1.69, 4.24, 5.18], [0.57, 1.68, 7.94], [9.41, 2.52, 0.25], [4.63, 3.1, 4.5], [5.02, 3.12, 0.78], [3.87, 2.84, 7.81], [1.82, 4.12, 10.09], [5.23, 8.17, 1.09], [8.76, 4.43, 4.13], [4.58, 6.49, 9.19], [1.9, 2.53, 2.17], [10.36, 10.15, 9.99], [2.16, 8.84, 0.87], [8.48, 0.5, 7.2], [4.73, 0.34, 2.45], [6.23, 6.24, 3.42], [2.71, 9.45, 7.92], [2.1, 6.3, 7.16], [3.13, 8.42, 4.25], [7.57, 1.96, 2.63], [10.58, 6.9, 9.56], [9.61, 4.44, 7.88], [10.83, 9.2, 6.73], [7.68, 8.22, 9.07], [10.37, 1.96, 5.0], [8.91, 7.87, 1.57]], "O": [[3.26, 9.86, 9.94], [5.93, 6.08, 7.59], [0.49, 3.3, 0.86], [8.62, 3.86, 1.76], [4.88, 9.12, 5.17], [4.0, 0.98, 4.47], [0.22, 8.33, 0.12], [0.93, 10.51, 8.32], [9.97, 1.32, 9.53], [10.82, 3.82, 4.03], [7.24, 10.6, 5.71], [1.51, 2.11, 6.08], [2.22, 2.27, 9.13], [9.61, 2.43, 7.09], [8.23, 3.86, 9.56], [6.0, 8.92, 8.15], [1.04, 10.76, 0.69], [9.22, 6.27, 0.35], [3.47, 1.48, 1.15], [6.77, 10.76, 2.82], [1.01, 7.82, 8.12], [4.28, 6.87, 3.21], [10.07, 0.08, 5.8], [2.01, 6.59, 4.99], [2.04, 9.58, 5.83], [1.02, 1.13, 3.52], [5.5, 2.38, 2.72], [0.03, 4.87, 9.53], [3.5, 7.17, 0.34], [6.33, 7.0, 10.33], [9.36, 9.11, 3.14], [1.03, 6.11, 2.14], [9.23, 0.86, 1.63], [2.9, 3.86, 3.46], [6.9, 7.89, 2.33], [8.9, 6.67, 8.28], [3.79, 9.34, 2.26], [3.61, 4.14, 6.15], [3.14, 4.11, 0.81], [1.31, 8.82, 2.99], [5.7, 10.12, 0.39], [5.85, 5.03, 1.48], [8.43, 4.9, 6.2], [0.63, 4.83, 6.88], [3.06, 5.14, 8.74], [8.48, 9.26, 10.81], [6.93, 0.78, 8.53], [7.03, 7.41, 5.16], [4.02, 0.46, 7.66], [8.4, 2.41, 4.43], [5.63, 2.49, 6.43], [6.35, 4.49, 4.44], [10.09, 7.7, 5.59], [9.2, 9.53, 8.18], [6.99, 1.93, 0.48], [9.22, 6.22, 3.16], [3.7, 7.64, 7.58], [5.12, 3.17, 9.48]], "Zn": [[7.51, 10.74, 0.82], [2.19, 0.55, 5.11], [6.93, 2.45, 9.35], [5.52, 7.82, 6.54], [2.48, 0.76, 10.43], [10.35, 4.99, 1.69], [8.55, 6.88, 6.3]]}}, "density": {"method": "The volume that VASP's r²SCAN+rVV10 gave after the learned potential's quench.", "known_error": "It was 4% from the measured density (root mean square) in 45 oxide glasses and dense films.", "g_per_cm3": 6.9}, "thermal_conductivity": {"method": "Calculated by the harmonic theory of Allen and Feldman, in r²SCAN+rVV10 without spin, by our plane-wave PAW DFT code. That relaxed the cell's atoms again at its volume, to 0.003 eV/Å, and found its force constants by perturbation theory, at 500 eV and Γ. They were interpolated to 4×4×4 wavevectors, with the long-ranged forces of the Born charges. A mode's diffusivity sums its couplings to the others by the heat flux, and we gave that sum's delta function a Gaussian's standard deviation of 0.97 meV, which is four spacings of the lower half of the modes. The modes have Bose–Einstein statistics, and the structure is frozen at every temperature. Anharmonicity, the long free paths of sound waves, any electrons' heat and a film's interfaces are left out.", "known_error": "It usually reads low, and it failed its check on films. For about 55 bulk oxide glasses at room temperature, it gave a median 0.8 of the measured value, and 0.65 to 1.1 for eight in ten. About a quarter of those were measured as diffusivities, which we multiplied by our own heat capacities. For 19 oxide and nitride films the median was 0.8 too, but that range was 0.5 to 1.6, and it predicted the changes between one laboratory's films no better than assuming none. In–Zn and In–Ga–Zn oxides read 0.45 to 0.75, and no oxide of Hf or Zr could be checked. Other temperatures are nearly unchecked, and the cold values can be much lower still, as Si₃N₄'s was at 100 K.", "at_300_k_w_per_m_k": 0.831, "along_x_y_and_z_at_300_k_w_per_m_k": [0.864, 0.817, 0.813], "by_temperature_w_per_m_k": {"100 K": 0.484, "150 K": 0.627, "200 K": 0.723, "250 K": 0.787, "300 K": 0.831, "400 K": 0.883, "500 K": 0.91, "600 K": 0.926}}, "dielectric_response": {"method": "Perturbation theory in r²SCAN+rVV10 by our DFT code, on a shifted 2×2×2 mesh, with the ions' part from the harmonic modes at Γ. One soft mode can dominate that part in a cell.", "known_error": "These weren't themselves checked against measurements. In 356 oxide cells both constants were a median 2% above those of a method in VASP, whose static constant erred by about 25% against measured oxides. That one was 1.6 to 1.8 times too high for five of nine films with much La or Zr, and only 0.4 to 0.6 of the four highest measured constants, those of Nb₂O₅, SrTa₂O₆, LaLuO₃ and a bismuth borate.", "electronic_dielectric_constant": 4.71, "static_dielectric_constant": 17.6, "mean_born_charges_e": {"In": 3.27, "O": -2.18, "Zn": 2.16}}, "notes_on_the_results": {"remarks": ["2 of the 6 melts showed Bragg peaks at first, and ended amorphous only when cooled again, faster.", "1 of the 6 melts ended with crystallites or stacked layers, and is left out."]}, "run_times": ["r²SCAN+rVV10 relaxation, perturbation theory with a field and Allen–Feldman sums in our DFT code (99 atoms): 687 s on 16 vCPUs (AMD EPYC)."]}